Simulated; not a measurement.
{"material": "amorphous B₀.₇In₀.₃O₁.₅ on GaN", "family": "amorphous insulators on GaN and silicon carbide", "design": {"channel": "GaN", "host": "B", "guest": "In", "share": 0.3, "nitrogen": 0}, "what": "one cell of amorphous B₀.₇In₀.₃O₁.₅", "formula": "In15B35O75", "method": "Quenched from the melt with the learned potential PET-MAD, which also gave the vibrations, and relaxed with its cell in r²SCAN (our DFT code). The gap with vibrations is from one snapshot, so its difference from the gap at rest is noisy. A gap is at Γ. It passes over one filled level for every 20 anions, and up to as many empty ones that are spread over fewer than ten atoms. The optical permittivity is from r²SCAN in VASP.", "check_against_measurements": {"summary": "Barriers for holes were compared with 18 photoemission values from three groups, mostly of simple oxides on GaN. A change of insulator within one group's values was 0.63 eV off, against 1.03 eV for predicting no change, but among the metal oxides alone it was hardly better than predicting no change. Barriers for electrons failed the same check (1.6 eV off, no better than no change), and oxynitrides, the interface's own dipole and the other properties are unchecked.", "properties": {"barrier for holes": {"bar": "missed, with an error in a change of 0.63 eV, where 0.5 was allowed and predicting no change gives 1.03", "least_change_taken_as_resolved": "0.65 eV"}}, "failed": {"barrier for electrons": "an error in a change of 1.63 eV, against a bar of 0.50 and 1.60 for predicting no change"}}, "known_limit": "Against 12 measured cases on GaN and SiC, ten of this method's conduction edges were within about 0.8 eV, as often high as low. MgO's was about 3 eV too low, and that of an oxide of Al and Ti 1.5 eV too high. So a change in the barrier for electrons between insulators was no better than predicting none.", "caveats": ["By our own rule, a cell is partly crystallised if its cations' strongest Bragg peak is over half a perfect crystal's. Glassy ones have 0.15 to 0.4 of it, and some lie between.", "The hybrid's gaps of these glasses can miss those of real films by about 2 eV either way. Silica's is 9.9 eV against a measured 8.9 (Afanas'ev and Stesmans, 2000), and MgO's barriers on GaN are 2.3 eV for holes and 0.1 for electrons, against a measured 1.2 and 2.8 (Supardan and colleagues, 2019)."], "quench_ps": 14.1, "partly_crystallised": false, "density_g_cm3": 3.396, "optical_permittivity_zz": 2.697, "gap_ev": {"r2scan": 3.448, "hse06": 4.582, "dielectric_dependent_pbe0": 6.561, "dielectric_dependent_pbe0_with_vibrations": 6.258}, "cations": {"B": {"anions_around": 3.057, "median_bond_angstrom": 1.373}, "In": {"anions_around": 5.4, "median_bond_angstrom": 2.15}}, "largest_force_left_ev_angstrom": 0.838, "structure_from_learned_potential": {"lattice_angstrom": [[12.083, 0.0, 0.0], [0.0, 12.083, 0.0], [0.0, 0.0, 12.083]], "sites_fractional": [["B", 0.8852, 0.4452, 0.717], ["O", 0.1618, 0.4353, 0.3187], ["O", 0.3286, 0.0896, 0.3966], ["O", 0.5817, 0.4982, 0.5709], ["B", 0.6084, 0.6218, 0.123], ["B", 0.9572, 0.5478, 0.0949], ["O", 0.6866, 0.461, 0.8903], ["In", 0.7876, 0.3513, 0.5182], ["B", 0.4341, 0.344, 0.2208], ["B", 0.4421, 0.185, 0.6582], ["In", 0.0354, 0.5402, 0.2948], ["O", 0.9551, 0.9098, 0.3172], ["O", 0.5794, 0.8087, 0.7468], ["O", 0.1884, 0.3461, 0.8517], ["O", 0.3214, 0.9512, 0.8668], ["B", 0.9004, 0.9981, 0.3508], ["B", 0.7699, 0.6671, 0.2397], ["O", 0.5179, 0.0955, 0.9696], ["B", 0.2054, 0.1474, 0.0703], ["B", 0.0959, 0.328, 0.0285], ["O", 0.2643, 0.5092, 0.9257], ["In", 0.958, 0.8828, 0.8512], ["O", 0.3225, 0.345, 0.2463], ["O", 0.3406, 0.7985, 0.7023], ["O", 0.4148, 0.6301, 0.6136], ["O", 0.6525, 0.4047, 0.4122], ["O", 0.5764, 0.9677, 0.0983], ["In", 0.4629, 0.1142, 0.1328], ["O", 0.3426, 0.5179, 0.34], ["O", 0.9043, 0.0296, 0.4637], ["In", 0.3548, 0.703, 0.1195], ["O", 0.9113, 0.7087, 0.6259], ["O", 0.1829, 0.8389, 0.9465], ["B", 0.8042, 0.17, 0.306], ["O", 0.8046, 0.5756, 0.5244], ["O", 0.0717, 0.7071, 0.335], ["O", 0.5376, 0.7082, 0.1349], ["O", 0.1229, 0.2207, 0.0568], ["O", 0.8567, 0.4514, 0.3813], ["B", 0.9996, 0.7752, 0.621], ["In", 0.4034, 0.6928, 0.4293], ["O", 0.8021, 0.7495, 0.1762], ["O", 0.4925, 0.4442, 0.2333], ["In", 0.2, 0.881, 0.6106], ["B", 0.3405, 0.7155, 0.6269], ["B", 0.6671, 0.4682, 0.0023], ["In", 0.4463, 0.4529, 0.6848], ["B", 0.4531, 0.5041, 0.3168], ["B", 0.2941, 0.8756, 0.9441], ["In", 0.5317, 0.8602, 0.2268], ["O", 0.289, 0.4679, 0.735], ["O", 0.0026, 0.8555, 0.024], ["O", 0.8108, 0.1995, 0.421], ["O", 0.9143, 0.4248, 0.8242], ["O", 0.615, 0.8927, 0.3657], ["O", 0.7649, 0.2407, 0.2344], ["B", 0.5874, 0.8737, 0.4728], ["O", 0.453, 0.0949, 0.7305], ["O", 0.7967, 0.3862, 0.6784], ["B", 0.2311, 0.4955, 0.0335], ["B", 0.3622, 0.0719, 0.5033], ["O", 0.6005, 0.5588, 0.0317], ["O", 0.5877, 0.9501, 0.5528], ["O", 0.3878, 0.7649, 0.2792], ["O", 0.0489, 0.2489, 0.7477], ["B", 0.268, 0.4334, 0.296], ["B", 0.9149, 0.5996, 0.5791], ["O", 0.8673, 0.1765, 0.5979], ["B", 0.0422, 0.7037, 0.4428], ["B", 0.113, 0.8505, 0.0327], ["O", 0.9983, 0.6041, 0.4796], ["O", 0.3141, 0.1646, 0.0395], ["O", 0.5531, 0.5524, 0.7769], ["O", 0.0188, 0.6347, 0.1344], ["In", 0.5949, 0.667, 0.6442], ["O", 0.2121, 0.1589, 0.81], ["In", 0.369, 0.1126, 0.8793], ["O", 0.4061, 0.1644, 0.5526], ["B", 0.184, 0.9585, 0.1821], ["B", 0.2472, 0.4419, 0.8335], ["O", 0.8212, 0.6414, 0.3389], ["In", 0.7603, 0.4071, 0.2283], ["In", 0.9673, 0.795, 0.1961], ["O", 0.0716, 0.0241, 0.8366], ["O", 0.7023, 0.7757, 0.8992], ["B", 0.8631, 0.1277, 0.499], ["O", 0.2177, 0.9715, 0.2885], ["B", 0.6211, 0.8337, 0.8501], ["B", 0.1456, 0.2553, 0.799], ["O", 0.523, 0.5547, 0.392], ["B", 0.6563, 0.5413, 0.8195], ["O", 0.2711, 0.7315, 0.5352], ["B", 0.5613, 0.9896, 0.9879], ["O", 0.6849, 0.5943, 0.2078], ["O", 0.4976, 0.2597, 0.195], ["O", 0.9968, 0.3408, 0.9771], ["O", 0.4065, 0.9971, 0.2421], ["B", 0.151, 0.0607, 0.7684], ["O", 0.4644, 0.2862, 0.6979], ["O", 0.5511, 0.7623, 0.5019], ["B", 0.3185, 0.0178, 0.3116], ["O", 0.9215, 0.4749, 0.1767], ["O", 0.843, 0.0674, 0.2795], ["O", 0.947, 0.5153, 0.6534], ["O", 0.7315, 0.6212, 0.7792], ["In", 0.9331, 0.1259, 0.7507], ["O", 0.3522, 0.9678, 0.5476], ["O", 0.0546, 0.7897, 0.5176], ["O", 0.1527, 0.8542, 0.1446], ["B", 0.8259, 0.5573, 0.4154], ["O", 0.1774, 0.0429, 0.1086], ["O", 0.3668, 0.8373, 0.0211], ["B", 0.5902, 0.4823, 0.4603], ["O", 0.2726, 0.5605, 0.1157], ["O", 0.9377, 0.5305, 0.9855], ["O", 0.5751, 0.9261, 0.8967], ["O", 0.0505, 0.832, 0.7026], ["B", 0.78, 0.7093, 0.8447], ["O", 0.8444, 0.0013, 0.8082], ["In", 0.4701, 0.929, 0.6768], ["B", 0.949, 0.4331, 0.9282], ["O", 0.8855, 0.7282, 0.849], ["O", 0.1734, 0.037, 0.6629], ["O", 0.1573, 0.4158, 0.0664], ["O", 0.7099, 0.3958, 0.0705]]}, "structure_after_r2scan": {"lattice_angstrom": [[11.653, -0.445, -0.012], [-0.445, 11.36, 0.426], [-0.012, 0.426, 12.227]], "sites_fractional": [["B", 0.8973, 0.3599, 0.7693], ["O", 0.0865, 0.3733, 0.3203], ["O", 0.4351, 0.1037, 0.3486], ["O", 0.6, 0.3878, 0.5907], ["B", 0.5832, 0.6282, 0.1212], ["B", 0.8819, 0.5128, 0.1362], ["O", 0.6146, 0.432, 0.9109], ["In", 0.7762, 0.3531, 0.5721], ["B", 0.3662, 0.3009, 0.2227], ["B", 0.4315, 0.1806, 0.6312], ["In", 0.9758, 0.4954, 0.3321], ["O", 0.9788, 0.9167, 0.3155], ["O", 0.6919, 0.8405, 0.7193], ["O", 0.1448, 0.3976, 0.8404], ["O", 0.2912, 0.9737, 0.8312], ["B", 0.9129, 0.0031, 0.3336], ["B", 0.7184, 0.6731, 0.2659], ["O", 0.5373, 0.1171, 0.9334], ["B", 0.2221, 0.1807, 0.0229], ["B", 0.0781, 0.339, 0.0379], ["O", 0.2725, 0.5271, 0.9371], ["In", 0.0008, 0.8802, 0.8331], ["O", 0.25, 0.2982, 0.2443], ["O", 0.4227, 0.813, 0.7033], ["O", 0.4627, 0.6387, 0.6063], ["O", 0.6355, 0.3472, 0.4135], ["O", 0.6529, 0.0012, 0.044], ["In", 0.5588, 0.1679, 0.0964], ["O", 0.2765, 0.4316, 0.3835], ["O", 0.9149, 0.0469, 0.4376], ["In", 0.3565, 0.7474, 0.1247], ["O", 0.0427, 0.615, 0.6978], ["O", 0.154, 0.8667, 0.9466], ["B", 0.78, 0.1445, 0.2766], ["O", 0.7612, 0.6029, 0.5631], ["O", 0.0237, 0.6755, 0.3648], ["O", 0.5432, 0.7365, 0.1111], ["O", 0.1266, 0.2335, 0.0496], ["O", 0.8293, 0.4778, 0.4384], ["B", 0.0762, 0.7267, 0.6531], ["In", 0.4047, 0.8232, 0.4276], ["O", 0.7575, 0.7755, 0.2096], ["O", 0.4397, 0.3785, 0.2835], ["In", 0.2741, 0.9134, 0.6598], ["B", 0.3949, 0.7255, 0.6314], ["B", 0.5955, 0.4457, 0.0183], ["In", 0.4527, 0.4546, 0.6743], ["B", 0.3902, 0.4162, 0.376], ["B", 0.2746, 0.8998, 0.9239], ["In", 0.6107, 0.8912, 0.1905], ["O", 0.3118, 0.4947, 0.7532], ["O", 0.9949, 0.8488, 0.0615], ["O", 0.8099, 0.2061, 0.3687], ["O", 0.8769, 0.4307, 0.8546], ["O", 0.6447, 0.9447, 0.3463], ["O", 0.694, 0.1888, 0.2154], ["B", 0.6296, 0.9344, 0.455], ["O", 0.4582, 0.0801, 0.694], ["O", 0.7968, 0.2834, 0.7367], ["B", 0.2224, 0.5227, 0.0396], ["B", 0.4154, 0.0868, 0.4582], ["O", 0.5576, 0.5519, 0.044], ["O", 0.6492, 0.0216, 0.5251], ["O", 0.4251, 0.7857, 0.274], ["O", 0.9878, 0.2743, 0.7875], ["B", 0.2003, 0.37, 0.3141], ["B", 0.0023, 0.5306, 0.6309], ["O", 0.8641, 0.1948, 0.554], ["B", 0.0427, 0.6662, 0.4738], ["B", 0.1077, 0.861, 0.0519], ["O", 0.0326, 0.5487, 0.5204], ["O", 0.2979, 0.2272, 0.9463], ["O", 0.5958, 0.5461, 0.7465], ["O", 0.9425, 0.6065, 0.1795], ["In", 0.6417, 0.6932, 0.6345], ["O", 0.1725, 0.2236, 0.7454], ["In", 0.3858, 0.1417, 0.8406], ["O", 0.4302, 0.185, 0.519], ["B", 0.2311, 0.9865, 0.1539], ["B", 0.247, 0.4706, 0.8428], ["O", 0.7466, 0.654, 0.3726], ["In", 0.6745, 0.368, 0.2534], ["In", 0.9446, 0.7843, 0.2193], ["O", 0.0452, 0.0479, 0.7437], ["O", 0.7416, 0.8054, 0.9119], ["B", 0.8628, 0.1465, 0.4546], ["O", 0.2863, 0.0088, 0.2491], ["B", 0.7298, 0.8929, 0.8263], ["B", 0.1055, 0.2994, 0.792], ["O", 0.4573, 0.4346, 0.4676], ["B", 0.6507, 0.531, 0.8434], ["O", 0.3021, 0.7503, 0.5635], ["B", 0.6104, 0.0233, 0.9413], ["O", 0.6477, 0.5888, 0.2142], ["O", 0.4071, 0.2308, 0.1531], ["O", 0.9652, 0.3343, 0.0073], ["O", 0.4784, 0.0159, 0.1824], ["B", 0.1446, 0.1127, 0.706], ["O", 0.4105, 0.27, 0.6955], ["O", 0.5762, 0.8245, 0.5061], ["B", 0.4009, 0.0478, 0.2561], ["O", 0.8444, 0.4251, 0.2155], ["O", 0.8416, 0.0523, 0.2529], ["O", 0.9323, 0.433, 0.6621], ["O", 0.7369, 0.6086, 0.8673], ["In", 0.8842, 0.1267, 0.722], ["O", 0.3826, 0.9759, 0.5048], ["O", 0.0629, 0.7552, 0.5418], ["O", 0.182, 0.8703, 0.1434], ["B", 0.778, 0.5797, 0.459], ["O", 0.2242, 0.0628, 0.0655], ["O", 0.3574, 0.862, 0.9881], ["B", 0.5628, 0.3861, 0.485], ["O", 0.2593, 0.5962, 0.1169], ["O", 0.8629, 0.5048, 0.0276], ["O", 0.6369, 0.974, 0.8453], ["O", 0.1196, 0.8126, 0.7169], ["B", 0.801, 0.7126, 0.8808], ["O", 0.8401, 0.967, 0.8045], ["In", 0.5657, 0.9498, 0.6676], ["B", 0.903, 0.4232, 0.9617], ["O", 0.9134, 0.7217, 0.855], ["O", 0.2182, 0.0769, 0.6343], ["O", 0.1308, 0.4431, 0.0675], ["O", 0.6112, 0.3564, 0.0944]]}, "run_times": ["r²SCAN and HSE06 on the channel's crystal in our DFT code (4 atoms): 11 s on 16 vCPUs (Intel Xeon).", "melt, quench and vibrations of the glass with PET-MAD, 6 runs (125 atoms): 3,829 to 4,090 s each on 4 vCPUs (AMD EPYC).", "r²SCAN relaxation of the glass in our DFT code, 6 runs (125 atoms): 178 to 746 s each on 16 vCPUs (AMD EPYC).", "levels of the glass in our DFT code, once with HSE06 and twice with dielectric-dependent PBE0, 6 runs (125 atoms): 218 to 425 s each on 16 vCPUs (AMD EPYC, Intel Xeon).", "melt and quench of the insulator on the channel with PET-MAD, 10 runs (312 atoms): 775 to 1,679 s each on 16 vCPUs (AMD EPYC, Intel Xeon).", "r²SCAN relaxation of the stack in our DFT code, 10 runs (402 atoms): 440 to 1,027 s each on 16 vCPUs (AMD EPYC, Intel Xeon)."]}